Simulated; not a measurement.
{"film": "amorphous In–Ga oxide (In:Ga = 1:5)", "defect": "an oxygen vacancy", "method": "Plane-wave PAW DFT in VASP 6.6.1, with the potentials In_d, Ga_d_GW, Zn, O and H, at 450 eV, in a periodic amorphous cell of about 72 metal atoms, made self-consistent at the one k-point (¼, ¼, ¼). Each run begins with a rough one in PBEsol, which in a charged cell gives a BRMIX warning, as it starts from neutral atoms. Every run is a single point at a structure that r²SCAN relaxed in our DFT code, in a cell that a learned potential had quenched. A defect's structure is a minimum from a search about one site. It needn't be the lowest there, nor its charge the stable one. The cell has one defect for about 100 O, and a uniform background cancels any charge. Its O are matched to the perfect film's by the least movement, which also names any vacant site, and a distance from the defect is from the nearest of that site and its H. r²SCAN and LAK are meta-GGAs, and HSE06 is a screened hybrid. A shift is a core electron's binding energy, as XPS sees it, less its element's mean in the perfect cell. An initial-state shift has no hole, and is that of the depth of r²SCAN's 1s level, for the metals too. A shift with the hole comes from the cost in total energy of taking an electron from one atom's O 1s, In 3d, Ga 2p or Zn 2p shell and out of the cell, while the valence electrons relax, without spin, and the atoms and the other core electrons are held. That cost less the 1s level's depth is set against its mean over eight O, or two atoms of that metal, drawn at random from the perfect cell, and the difference is added to the initial-state shift. A defect's cell is aligned with the perfect one on the levels of the half of the atoms that lie furthest from the defect. The atoms described are any hydroxyl's O, the nearest metal to any H on metal and, where electrons are trapped, the nearby metal or pair of metals whose spheres gain most s electrons in r²SCAN. Beside an H, those must also match the metals that hold the electrons in our DFT code. If that leaves no O or no metal, the most changed one is added, which is that within 4 Å whose 1s level the defect moves most, up or down. In, Ga and Zn count as bonded to O within 2.65, 2.35 and 2.5 Å, and to H within 2.45, 2.2 and 2.25, and H to O within 1.3.", "film's_making": "The film is modelled by 8 cubic, periodic and stoichiometric cells of 180 atoms, with no surface and no hydrogen of their own. A learned potential cooled each from a melt, at 10 K/ps from 1,900 to 700 K, at no pressure. r²SCAN relaxed the cells to zero pressure, though a cube keeps a shear stress of about 1 GPa, and aged them: it put a vacancy (neutral, and +2) or a proton at each O, or a hydride beside each metal atom, relaxed, undid that and relaxed again, and kept any form that was over 0.04 eV lower with no O–O or metal–metal bond. A wider search can still find lower ones. A sputtered or ALD film isn't made so, and its structure may differ.", "known_errors": "An initial-state shift can have the wrong sign beside a defect: in our first 450 or so defects, r²SCAN's hole added 0.4 to 1.0 eV at a hydroxyl, and took 0.3 to 1.0 eV from a metal with trapped electrons, 0.2 ± 0.1 from a hydride's metal and 0.1 ± 0.2 from an O beside a vacancy. Beside a charged defect that was alone, with no free carriers, the shifts would be roughly 0.2 eV higher for each positive charge and lower for each negative one, which can be 100% of them, and that isn't added. The few drawn atoms leave the zero of the shifts with a hole unsure by about 0.04 eV, or 8% of a shift of 0.5 eV. In five defects' cells, a cutoff of 600 eV or four k-points moved r²SCAN's shifts by at most 0.01 eV, or 2% of their mean size. Between gases, such shifts were within about 5% of those of PySCF with all electrons, though each metal had only two or three gases. No larger cell was tried, and no second code has repeated a film.", "lab_check": "Against hydroxyls' measured O 1s shifts in eight crystalline hydroxides and oxyhydroxides, r²SCAN's were 14% (0.16 eV) off on average, mostly too small, which passes our bar of 25%. LAK's and HSE06's were 12% off. In amorphous InGaZnO₄, ZnGa₂O₄ and ZnAl₂O₄, seven separations of O 1s from a metal's line, less the same in that metal's own oxide, were 92% (0.23 eV) off in r²SCAN, which misses that bar, though the sources themselves scatter by 0.1 to 0.3 eV. The shifts of metal–metal bonds in GaSe and InSe had the right sign and were 33% too small, but are too few for a test. No shift at a vacancy or a hydride was checked.", "series": "XPS shifts: oxygen vacancies in amorphous In–Ga oxide (In:Ga = 1:5)", "cell": {"name": "cell 2, site 177", "atoms_with_no_defect": "In12 Ga60 O108", "side_Å": 12.98, "film's_density_g/cm³": 5.5}, "charge": "+2", "metals_about_the_vacant_site_in_the_perfect_film": "InGa2", "atoms_within_4_Å_of_the_defect_or_described_below,_by_their_numbers_in_this_cell,_xyz_in_Å": "the vacant site: 0.00 0.00 0.00; Ga 65: -1.97 -0.05 -0.01; O 142: -1.33 1.46 0.95; O 136: -1.39 -1.27 -1.15; In 4: 0.76 1.63 1.57; Ga 27: 1.97 -1.46 0.42; O 130: 2.60 -0.12 -0.75; O 171: 2.13 0.01 1.79; O 99: 0.73 -2.37 1.51; O 116: -2.11 -1.17 1.62; O 121: 1.80 2.66 0.08; O 80: 1.74 -2.62 -1.08; O 89: 0.38 2.03 -2.66; O 114: -3.03 1.14 -0.97; Ga 49: -0.82 -2.23 2.43; O 103: -0.23 0.99 3.27; Ga 39: 1.83 2.67 -1.77; Ga 46: -1.84 1.80 2.80; Ga 13: -1.86 -2.88 -1.79; Ga 59: 0.57 0.67 -3.87", "about_this_form": ["This form is a minimum in r²SCAN, but not in HSE06. Relaxing it in HSE06 in our DFT code led to another structure, with a move of 1.0 Å and a formation energy about 0.4 eV lower. All values here, HSE06's included, are at r²SCAN's structure.", "A wider search in r²SCAN has since found a lower form at this site and charge.", "The film doesn't go back once this defect is undone, so its changes include a lasting rearrangement."], "atoms": [{"line": "O 1s of atom 136", "is": "the most changed O within 4 Å", "neighbours_(and_how_many_O_each_metal_has)": "Ga at 1.77 Å (4 O), Ga at 1.80 Å (4 O)", "from_the_defect_Å": 2.2, "in_the_perfect_film": "Ga at 1.85 Å (4 O), Ga at 1.92 Å (5 O), Ga at 1.94 Å (4 O)", "moved_from_there_Å": 1.4, "initial-state_shift_in_r²SCAN_eV": -0.71, "of_which_the_change_from_the_perfect_film_eV": -0.92, "shift_with_the_hole_eV": {"r²SCAN": -0.65, "LAK": -0.62, "HSE06": -0.68}}, {"line": "In 3d of atom 4", "is": "the most changed metal within 4 Å", "neighbours": "O at 2.08, 2.09, 2.13, 2.18 and 2.20 Å; nearest metal Ga at 2.88 Å", "from_the_defect_Å": 2.38, "in_the_perfect_film": "O at 2.10, 2.10, 2.15, 2.24, 2.25 and 2.32 Å; nearest metal Ga at 2.92 Å", "moved_from_there_Å": 0.35, "initial-state_shift_in_r²SCAN_eV": 0.63, "of_which_the_change_from_the_perfect_film_eV": 0.55, "shift_with_the_hole_eV": {"r²SCAN": 0.63, "LAK": 0.62, "HSE06": 0.67}}], "other_atoms_within_4_Å": {"columns": "the atom (and its neighbours), its distance from the defect in Å, its initial-state shift in r²SCAN, and the change in that from the perfect film, in eV", "rows": ["Ga 65 (4 O, was 5 O) 1.97 0.32 0.30", "O 142 (InGa2, was InGa3) 2.19 0.48 0.46", "Ga 27 (5 O, was 6 O) 2.49 -0.07 0.07", "O 130 (In2Ga, was In2Ga2) 2.71 -0.11 -0.47", "O 171 (In2Ga2) 2.78 0.61 0.27", "O 99 (Ga3) 2.90 -0.01 0.23", "O 116 (Ga3) 2.91 0.81 0.40", "O 121 (InGa2) 3.21 0.79 0.43", "O 80 (InGa2) 3.32 -0.29 -0.30", "O 89 (InGa2) 3.37 0.87 0.27", "O 114 (Ga3) 3.38 0.21 0.47", "Ga 49 (4 O) 3.40 0.23 0.15", "O 103 (InGa2) 3.43 0.07 0.04", "Ga 39 (4 O) 3.69 0.45 0.23", "Ga 46 (4 O) 3.80 0.54 0.32", "Ga 13 (4 O) 3.87 -0.34 -0.43", "Ga 59 (4 O) 3.97 -0.25 -0.01"]}, "initial-state_shifts_in_r²SCAN_of_the_cell's_107_O": {"mean_change_from_the_perfect_film_of_the_11_within_4_Å_eV": 0.08, "greatest_eV": {"here": 1.18, "at_the_same_sites_in_the_perfect_film": 1.13}, "number_over_+0.8_eV": {"here": 5, "at_the_same_sites_in_the_perfect_film": 2}}, "rough_addition_to_the_shifts_beside_the_defect_if_it_were_alone,_with_no_background_or_free_carriers,_as_a_point_charge_in_the_film's_calculated_static_permittivity_eV": 0.44, "mean_seconds_for_one_hole_on_16_vCPUs,_with_the_last_two_starting_from_r²SCAN's_orbitals": {"the start in PBEsol": 318, "r²SCAN": 383, "LAK": 488, "HSE06": 2816}, "run_times": ["r²SCAN ground state, with core levels and field gradients, in VASP, 2 runs (179 to 180 atoms): 622 to 658 s each on 16 vCPUs (Intel Xeon).", "single points with a core hole in r²SCAN, then LAK, then HSE06, in VASP, 2 runs (179 atoms): 3,992 to 4,020 s each on 16 vCPUs (AMD EPYC, Intel Xeon).", "LAK ground state, with core levels and field gradients, in VASP (179 atoms): 694 s on 16 vCPUs (Intel Xeon).", "HSE06 ground state, with core levels and field gradients, in VASP (179 atoms): 3,359 s on 16 vCPUs (AMD EPYC)."]}